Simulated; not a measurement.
{"material": "Pnma CaZrO₃(100) on Fm-3m Rh(100)", "what": "A dielectric film's permittivity, and the inverse capacitance of its ideal interface, calculated in r²SCAN+rVV10", "check_against_measurements": "The interface capacitance from this method failed its check against measurements, so it is only an ideal, abrupt interface's and shouldn't be taken for a real device's. On six measured capacitors it did worse than guessing, being about 60 m²/F too low for two of amorphous Al₂O₃, for which sapphire stood in, and from 7 too low to 9 too high for the others. The permittivities were far better than guessing, but also missed the bars that were set beforehand: the static one through a few crystals with soft modes, and the electronic one narrowly.", "cell": {"method": "Both lattices are from r²SCAN+rVV10 in VASP, and the electrode is strained to fit the film. This is the pair's smallest fit, whose faces needn't be those that would grow. The learned potential PET-MAD, with D3's dispersion, relaxed 32 placings and chose the endings and how the two lie. r²SCAN+rVV10 in our DFT code then relaxed the stack to 0.01 eV/Å, within any symmetry that it nearly had, and with the electrode's last 3 Å held where that potential left it. The DFT runs have no spin. It wasn't searched for unstable modes, and nothing tests whether the two would react.", "film": {"bulk_lattice_lengths_A": [5.766, 7.999, 5.572], "atoms": 90, "thickness_between_outer_atoms_A": 24.9, "plane_at_the_interface_before_relaxing": "2 O"}, "electrode": {"bulk_lattice_lengths_A": [3.795, 3.795, 3.795], "atoms": 36, "thickness_between_outer_atoms_A": 9.3, "plane_at_the_interface_before_relaxing": "6 Rh", "strain_in_the_plane": "+3.8% and −0.6%"}, "shortest_distance_across": "2.01 Å, from the electrode's Rh to the film's O"}, "definitions": "The permittivity is along the film's normal. For a film of thickness t, 1/C per area is t/(ε ε₀) plus this one interface's inverse capacitance, and a capacitor's other interface adds its own. t counts from where the film would begin if all its atoms had the density of its middle, and each Å by which that plane is moved into the film adds 11.29/ε m²/F. A negative value only means that the film acts thinner than t. The added oxide thickness is the same quantity in Å of SiO₂. The electrode's imperfect screening is included. A small part of that, the Fermi level's rise within its bands, was worked out from its levels outside the program. Here t counts from 1.05 Å above the electrode's highest atom. Our DFT code's own output counts t from the input's dielectric_boundary, midway between the two sides, and lacks that small part, so it prints another value.", "with_relaxed_ions": {"method": "r²SCAN+rVV10, on 5×3 k-points with 0.15 eV of Gaussian smearing. A charged sheet over the film draws in 3×10¹² electrons per cm², and the values come from a straight line through the potential's change in the film. The ions relax in its field, at 0 K, with the film free along its normal and in shear but clamped in its plane. Constant forces cancel those that the first relaxation left.", "program": "Our DFT code (PAW, 500 eV)", "known_error": "The permittivity was a median of 4% from measurements at room temperature, on 39 crystals, but four of the five measured above 30 came out 18 to 110% too high. The inverse capacitance failed its check, and in trials on about 40 stacks a thicker film, a tighter relaxation or an electrode's finer k-mesh moved it by up to 0.8 m²/F, but for one that then fell into another structure.", "errors_from_the_lines_bend_and_any_leak_alone": {"permittivity": 0.06, "inverse_capacitance_m2_per_F": 0.01}, "static_permittivity": 27.9, "inverse_interface_capacitance_m2_per_F": -0.2, "added_oxide_thickness_A": -0.1}, "with_frozen_ions": {"method": "r²SCAN+rVV10, on 5×3 k-points with 0.15 eV of Gaussian smearing. A charged sheet over the film draws in 3×10¹² electrons per cm², and the values come from a straight line through the potential's change in the film. The ions are frozen.", "program": "Our DFT code (PAW, 500 eV)", "known_error": "The permittivity was 5% too high on average, against 36 measured crystals. This inverse capacitance wasn't compared with measurements. A k-mesh twice as fine moved it by up to 0.3 m²/F on ten electrodes. VASP repeated it within 0.5 on five of the six stacks that had a value in both codes.", "errors_from_the_lines_bend_and_any_leak_alone": {"permittivity": 0.002, "inverse_capacitance_m2_per_F": 0.02}, "electronic_permittivity": 4.32, "inverse_interface_capacitance_m2_per_F": -1.2, "added_oxide_thickness_A": -0.4}, "bulk_crystal": {"method": "The dielectric response of the film's bulk crystal in r²SCAN+rVV10, along the film's normal, at 0 K and in a fixed cell", "program": "our DFT code", "known_error": "Against measurements, the electronic value was 5% too high on average (41 crystals). The static one was a median of 5% off (43), but up to 60% too high where a mode is soft, and over three times too high in rutile.", "warnings": ["Some of these results are doubtful; see the notes after them."], "pressure_at_this_lattice_GPa": -0.7, "static_permittivity": 28.4, "electronic_permittivity": 4.32, "notes_on_the_results": {"warnings": ["The static dielectric tensor may be off by 0.2% because a polar mode is soft. Rerun with .accuracy('high') and without any SCF tolerance, then compare the two tensors."]}}, "structure": {"about": "As relaxed above. The first 90 atoms are the film's.", "cell_in_the_plane_A": [[5.572, 0.0], [0.0, 7.999]], "symbols": "O O Ca O Zr Zr O Ca O O O O Ca O Zr Zr O Ca O O O O Ca O Zr Zr O Ca O O O O Ca O Zr Zr O Ca O O O O Ca O Zr Zr O Ca O O O O Ca O Zr Zr O Ca O O O O Ca O Zr Zr O Ca O O O O Ca O Zr Zr O Ca O O O O Ca O Zr Zr O Ca O O Rh Rh Rh Rh Rh Rh Rh Rh Rh Rh Rh Rh Rh Rh Rh Rh Rh Rh Rh Rh Rh Rh Rh Rh Rh Rh Rh Rh Rh Rh Rh Rh Rh Rh Rh Rh", "positions_A": "3.64 3.93 41.67; 3.64 0.21 41.67; 2.85 6.07 41.00; 0.48 2.07 41.18; 5.34 0.17 40.75; 5.34 3.97 40.75; 5.18 6.07 40.71; 2.66 2.07 40.69; 1.63 4.49 39.68; 1.63 7.64 39.68; 4.49 3.63 38.99; 4.49 0.50 38.99; 0.05 6.07 38.27; 2.12 2.07 38.20; 2.68 0.07 37.96; 2.68 4.06 37.97; 3.33 6.07 37.79; 5.43 2.07 37.56; 1.05 4.54 36.78; 1.05 7.60 36.78; 3.82 3.62 36.21; 3.82 0.52 36.21; 2.64 6.07 35.38; 0.54 2.07 35.29; -0.08 0.06 35.05; -0.08 4.08 35.05; 4.89 6.07 34.81; 2.79 2.07 34.77; 1.62 4.54 33.91; 1.62 7.60 33.91; 4.41 3.61 33.33; 4.41 0.53 33.32; 0.01 6.07 32.47; 2.12 2.07 32.42; 2.71 0.07 32.18; 2.71 4.07 32.18; 3.32 6.07 31.93; 5.43 2.07 31.88; 1.03 4.53 31.04; 1.03 7.61 31.03; 3.82 3.61 30.46; 3.81 0.53 30.45; 2.64 6.07 29.60; 0.53 2.07 29.54; -0.07 0.07 29.30; -0.07 4.07 29.30; 4.90 6.07 29.06; 2.79 2.07 29.01; 1.62 4.53 28.16; 1.62 7.60 28.15; 4.40 3.60 27.58; 4.41 0.52 27.57; 0.00 6.07 26.72; 2.11 2.07 26.67; 2.71 0.07 26.42; 2.71 4.07 26.43; 3.32 6.07 26.18; 5.43 2.08 26.13; 1.02 4.52 25.29; 1.03 7.60 25.27; 3.82 3.59 24.72; 3.81 0.53 24.69; 2.64 6.08 23.84; 0.54 2.06 23.78; -0.07 0.07 23.55; -0.07 4.07 23.56; 4.90 6.07 23.31; 2.80 2.08 23.24; 1.62 4.51 22.42; 1.60 7.60 22.37; 4.37 3.58 21.87; 4.39 0.53 21.82; 0.02 6.09 20.96; 2.14 2.06 20.83; 2.72 8.06 20.66; 2.72 4.08 20.68; 3.34 6.06 20.48; 5.41 2.10 20.39; 1.02 4.54 19.55; 1.06 7.57 19.46; 3.92 3.64 19.02; 3.85 0.42 18.91; 2.71 6.08 18.16; 0.46 2.04 18.15; -0.03 0.08 17.71; -0.01 4.05 17.74; 4.92 6.06 17.46; 2.72 2.11 17.77; 1.90 4.23 17.09; 1.80 7.68 16.78; 0.42 4.96 6.00; 4.59 6.29 7.77; 0.41 4.96 9.64; 4.60 6.29 11.52; 0.42 4.98 13.38; 4.61 6.26 15.31; 0.42 2.29 6.00; 4.59 3.63 7.77; 0.42 2.29 9.64; 4.60 3.63 11.51; 0.44 2.29 13.38; 4.59 3.59 15.13; 0.42 7.62 6.00; 4.59 0.96 7.77; 0.41 7.62 9.63; 4.59 0.95 11.52; 0.40 7.62 13.37; 4.59 0.97 15.15; 3.20 4.96 6.00; 1.81 6.29 7.77; 3.21 4.96 9.64; 1.81 6.30 11.50; 3.21 4.99 13.38; 1.83 6.29 15.16; 3.20 2.29 6.00; 1.81 3.63 7.77; 3.20 2.29 9.64; 1.80 3.64 11.52; 3.16 2.29 13.36; 1.83 3.64 15.17; 3.20 7.62 6.00; 1.81 0.96 7.77; 3.21 7.63 9.63; 1.80 0.95 11.51; 3.24 7.61 13.39; 1.81 1.01 15.18"}, "run_times": ["structure search with the learned potential PET-MAD and D3 (126 atoms): 226 s on 16 vCPUs (AMD EPYC).", "r²SCAN+rVV10 relaxation of the stack in our DFT code (126 atoms): 790 s on 16 vCPUs (AMD EPYC).", "r²SCAN+rVV10 gating of the stack with frozen ions in our DFT code (126 atoms): 811 s on 16 vCPUs (AMD EPYC).", "r²SCAN+rVV10 gating of the stack with relaxed ions in our DFT code (126 atoms): 1,847 s on 32 vCPUs (AMD EPYC).", "r²SCAN+rVV10 dielectric response of the bulk crystal in our DFT code (20 atoms): 109 s on 16 vCPUs (AMD EPYC)."]}